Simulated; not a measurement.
{"formula": "Ca(SCN)2·4H2O", "space_group": "P3_221", "property": "orbital make-up of the electronic states", "method": {"name": "r²SCAN+rVV10, with Löwdin's projections of the states", "program": "our DFT code", "known_error": "In our tests on 61 crystals, our DFT code and VASP agreed within 0.05 eV on a centre and 1 point on a share nine times in ten, but another choice of orbitals often changes a share by 10 to 60% of itself, and typically moves a centre by 0.1 eV, or by 0.3 for an early metal's d and 0.7 for a metal's p."}, "notes": ["Our DFT code projects the states on free atoms' orbitals, made orthogonal by Löwdin's method, and our own script averages over energy, so counts and shares are approximate.", "A shell's centre is the mean energy of the middle 80% of its filled states, over all its element's atoms, and its marks are the means around their 10% and 90% points. Its count includes its share of the bonds, so a formally empty shell has one too.", "What a shell has below the lowest energy that is counted, as in the 2s bands of N, O and F, is left out, so its count can be short.", "Energies are from the valence-band top, and states are counted down to −12 eV. A shell may have gaps between its marks, so its centre is a mean and needn't be a level. Weight in a distant band can pull a mark far out, and the centre too.", "The shares of the highest filled and the lowest empty state are means over any states that are degenerate with them. Those within 0.3 eV can differ, since a flatter band nearby can outweigh that state.", "The rest of the states lies in shells that aren't named, such as most elements' outer s, or in no orbital, as between the atoms. At the lowest empty state it is so large that the named shells are a poor description. Most metals' empty p shells aren't projected on, so their neighbours' counts and shares take in part of that weight.", "The empty d shell of Ca is projected on for the shares, and not for the counts.", "The d shell of Ca is wide enough to take in part of the neighbours' states, so its weight in the filled states can be too high.", "The remaining notes are on the crystal's structure and ground state.", "The gap in r²SCAN+rVV10 is typically 20 to 30% too narrow, by our tests."], "structure": {"cell": {"a": 7.843, "c": 12.481}, "sites": [["Ca", "3a", 0.0017, 0, "2/3"], ["C", "6c", 0.2216, 0.7418, 0.782], ["O", "6c", 0.0154, 0.8167, 0.493], ["O", "6c", 0.0203, 0.3152, 0.6772], ["N", "6c", 0.1358, 0.7986, 0.7303], ["H", "6c", 0.0785, 0.423, 0.9622], ["H", "6c", 0.1002, 0.7917, 0.1552], ["H", "6c", 0.1159, 0.4331, 0.639], ["H", "6c", 0.1244, 0.7898, 0.4965], ["S", "6c", 0.3249, 0.66, 0.1915]], "relaxed_in": "r²SCAN+rVV10", "starting_structure": "a measured one from the Crystallography Open Database"}, "values": {"filled_shells": {"C 2p": {"electrons_per_atom": 2.1, "centre_eV": -3.49, "lower_mark_eV": -4.7, "upper_mark_eV": -2.8}, "O 2p": {"electrons_per_atom": 5.0, "centre_eV": -4.59, "lower_mark_eV": -8.1, "upper_mark_eV": -2.0}, "N 2p": {"electrons_per_atom": 3.7, "centre_eV": -2.74, "lower_mark_eV": -4.5, "upper_mark_eV": -0.2}, "H 1s": {"electrons_per_atom": 0.4, "centre_eV": -7.45, "lower_mark_eV": -8.3, "upper_mark_eV": -4.0}, "S 3p": {"electrons_per_atom": 4.3, "centre_eV": -1.72, "lower_mark_eV": -5.7, "upper_mark_eV": -0.1}}, "shares_within_0.3_eV_of_the_valence_band_top_percent": {"S 3p": 65, "N 2p": 27, "O 2p": 5, "H 1s": 1, "C 2p": 1, "the rest": 1}, "shares_within_0.3_eV_of_the_conduction_band_bottom_percent": {"C 2p": 22, "H 1s": 19, "N 2p": 13, "Ca 3d": 8, "S 3p": 3, "O 2p": 2, "the rest": 33}, "shares_of_the_highest_filled_state_percent": {"S 3p": 66, "N 2p": 27, "O 2p": 4, "C 2p": 1, "H 1s": 1, "the rest": 1}, "shares_of_the_lowest_empty_state_percent": {"H 1s": 25, "C 2p": 15, "N 2p": 8, "Ca 3d": 5, "S 3p": 2, "O 2p": 2, "the rest": 44}}, "ground_state": {"method": "r²SCAN+rVV10", "program": "our DFT code", "energy_above_hull_meV_per_atom": 120, "magnetic_order": "none"}, "run_times": {"this_property": ["Our DFT code, r²SCAN+rVV10 single point with density of states, 2 runs (57 atoms, 48 k-points, 320-point k-mesh for the density of states): 80 to 93 s each on 16 vCPUs (AMD EPYC).", "Of these, the runs added for the analysis of the shells (methods run: r²SCAN+rVV10) used 25 vCPU-minutes.", "Of these, the runs added for the analysis of the band edges (methods run: r²SCAN+rVV10) used 21 vCPU-minutes.", "A calculation may also rest on runs that weren't added for it."]}}